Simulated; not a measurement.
{"material": "amorphous Hf₅₂Sr₃₉Y₉ oxynitride with 7% N", "nominal_atomic_percent": {"Hf": 20.7, "N": 4.21, "O": 55.98, "Sr": 15.53, "Y": 3.58}, "how_its_cells_were_made": "The learned potential PET-MAD-S 1.6 cooled 6 melts of about 101 atoms (starting temperature 4400 to 4500 K) at 98 to 99 K/ps, with its pressure corrected to DFT's, to 45% of their starting temperature, and then to 300 K in a few ps. VASP, in r²SCAN+rVV10 without spin, then relaxed each glass's atoms and volume at 0 K. Springs kept the hot anions from pairing. So fast a quench leaves more disorder than a real glass has, and the composition may really crystallise or unmix.", "cell": "Number 1 of 6. One cell's values scatter about the glass's.", "atoms_in_the_cell": {"Hf": 20, "N": 4, "O": 55, "Sr": 15, "Y": 4}, "structure": {"method": "A learned potential's quench, last relaxed in r²SCAN+rVV10 by our DFT code.", "cubic_cell_side_angstrom": 11.305, "positions_angstrom": {"Hf": [[1.31, 10.06, 8.64], [0.04, 0.15, 0.25], [0.3, 5.36, 0.93], [3.06, 5.96, 1.83], [6.41, 2.42, 10.64], [0.37, 2.55, 9.7], [5.11, 5.94, 9.6], [6.58, 4.89, 6.87], [8.08, 10.54, 1.32], [0.68, 9.65, 5.65], [7.49, 2.54, 4.93], [7.59, 6.7, 4.4], [9.92, 8.92, 9.45], [10.34, 0.34, 3.75], [9.96, 7.38, 6.29], [3.5, 4.28, 7.58], [3.79, 10.72, 5.88], [3.21, 0.3, 10.96], [1.44, 2.42, 2.17], [5.3, 0.79, 2.29]], "N": [[1.78, 1.77, 11.23], [6.61, 10.48, 2.7], [11.2, 1.02, 2.07], [10.96, 9.02, 7.48]], "O": [[3.56, 1.4, 6.05], [1.73, 10.34, 0.51], [7.95, 6.33, 6.52], [2.33, 4.08, 1.32], [11.26, 4.41, 10.36], [10.8, 0.18, 5.72], [4.6, 10.95, 4.1], [4.47, 10.68, 0.93], [1.24, 6.27, 2.68], [7.5, 3.93, 0.11], [4.68, 1.18, 9.93], [2.69, 9.14, 5.17], [10.76, 5.72, 6.98], [9.46, 7.07, 9.31], [7.31, 1.36, 9.25], [3.68, 7.89, 2.04], [9.06, 2.07, 3.87], [4.0, 5.08, 3.39], [0.23, 7.77, 5.12], [7.15, 6.68, 2.4], [10.11, 6.55, 0.98], [8.35, 8.57, 5.46], [2.23, 3.06, 8.64], [7.18, 0.98, 0.78], [4.63, 5.57, 0.28], [9.21, 10.26, 2.98], [1.85, 6.35, 0.11], [6.93, 4.75, 4.7], [11.17, 3.85, 2.16], [3.15, 5.58, 9.12], [3.15, 10.26, 9.42], [5.3, 7.9, 9.75], [1.5, 2.76, 4.18], [3.27, 1.44, 2.64], [0.74, 8.59, 9.85], [8.26, 9.74, 8.75], [9.88, 10.03, 0.04], [5.92, 2.32, 3.62], [4.88, 6.03, 7.27], [7.77, 3.27, 6.87], [5.41, 10.18, 6.85], [10.23, 1.74, 10.84], [7.23, 8.99, 0.48], [4.98, 2.5, 0.85], [6.96, 5.6, 8.85], [2.47, 4.66, 5.99], [1.91, 10.81, 6.87], [7.33, 0.8, 5.81], [5.04, 3.55, 6.36], [0.47, 10.13, 3.71], [0.29, 0.23, 9.31], [10.68, 2.6, 8.0], [9.54, 6.43, 4.3], [5.9, 8.0, 4.45], [5.12, 3.71, 9.28]], "Sr": [[1.15, 1.89, 6.48], [9.14, 0.67, 7.78], [6.11, 10.33, 9.92], [6.77, 8.12, 7.65], [0.3, 4.98, 4.57], [3.71, 6.88, 5.11], [9.23, 2.75, 1.41], [10.64, 8.07, 2.79], [6.03, 4.43, 2.16], [9.27, 4.57, 8.5], [3.02, 8.33, 10.93], [8.0, 6.53, 11.3], [0.81, 6.31, 8.97], [2.65, 10.1, 2.76], [5.6, 1.52, 7.59]], "Y": [[3.36, 3.49, 10.77], [3.72, 3.0, 4.48], [6.86, 10.13, 4.87], [5.8, 8.46, 2.17]]}}, "density": {"method": "The volume that VASP's r²SCAN+rVV10 gave after the learned potential's quench.", "known_error": "It was 4% from the measured density (root mean square) in 45 oxide glasses and dense films.", "g_per_cm3": 7.1}, "thermal_conductivity": {"method": "Calculated by the harmonic theory of Allen and Feldman, in r²SCAN+rVV10 without spin, by our plane-wave PAW DFT code. That relaxed the cell's atoms again at its volume, to 0.003 eV/Å, and found its force constants by perturbation theory, at 500 eV and Γ. They were interpolated to 4×4×4 wavevectors, with the long-ranged forces of the Born charges. A mode's diffusivity sums its couplings to the others by the heat flux, and we gave that sum's delta function a Gaussian's standard deviation of 0.93 meV, which is four spacings of the lower half of the modes. The modes have Bose–Einstein statistics, and the structure is frozen at every temperature. Anharmonicity, the long free paths of sound waves, any electrons' heat and a film's interfaces are left out.", "known_error": "It usually reads low, and it failed its check on films. For about 55 bulk oxide glasses at room temperature, it gave a median 0.8 of the measured value, and 0.65 to 1.1 for eight in ten. About a quarter of those were measured as diffusivities, which we multiplied by our own heat capacities. For 19 oxide and nitride films the median was 0.8 too, but that range was 0.5 to 1.6, and it predicted the changes between one laboratory's films no better than assuming none. In–Zn and In–Ga–Zn oxides read 0.45 to 0.75, and no oxide of Hf or Zr could be checked. Other temperatures are nearly unchecked, and the cold values can be much lower still, as Si₃N₄'s was at 100 K.", "at_300_k_w_per_m_k": 0.689, "along_x_y_and_z_at_300_k_w_per_m_k": [0.661, 0.668, 0.739], "by_temperature_w_per_m_k": {"100 K": 0.393, "150 K": 0.512, "200 K": 0.595, "250 K": 0.651, "300 K": 0.689, "400 K": 0.736, "500 K": 0.761, "600 K": 0.776}}, "dielectric_response": {"method": "Perturbation theory in r²SCAN+rVV10 by our DFT code, on a shifted 2×2×2 mesh, with the ions' part from the harmonic modes at Γ. One soft mode can dominate that part in a cell.", "known_error": "These weren't themselves checked against measurements. In 356 oxide cells both constants were a median 2% above those of a method in VASP, whose static constant erred by about 25% against measured oxides. That one was 1.6 to 1.8 times too high for five of nine films with much La or Zr, and only 0.4 to 0.6 of the four highest measured constants, those of Nb₂O₅, SrTa₂O₆, LaLuO₃ and a bismuth borate.", "electronic_dielectric_constant": 3.92, "static_dielectric_constant": 16.1, "mean_born_charges_e": {"Hf": 4.41, "N": -2.96, "O": -2.35, "Sr": 2.57, "Y": 3.6}}, "run_times": ["r²SCAN+rVV10 relaxation, perturbation theory with a field and Allen–Feldman sums in our DFT code (98 atoms): 807 s on 16 vCPUs (AMD EPYC)."]}